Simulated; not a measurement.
{"formula": "CrTaMoO6", "space_group": "C2/c", "property": "band gap", "method": {"name": "HSE06, without phonons or spin–orbit coupling", "program": "dft", "known_error": "In our tests on 44 magnetic insulators of 3d metals, HSE06 missed the measured gap, mostly an edge of absorption, by 0.7 eV on average, and was usually too wide."}, "notes": ["Spin–orbit coupling, which is left out, may change this gap.", "An atomic sphere holds only a third to three quarters of a 4d or 5d ion's spin.", "Coordinates of k are in the reciprocal axes of the conventional cell.", "The remaining notes are on the crystal's structure and ground state.", "The gap in r²SCAN+U may be too narrow, but a U on Mo or W can also open a gap in a crystal that is really a metal.", "r²SCAN+U can choose the wrong magnetic order, or give one to a crystal that really has none.", "With a U, an order of the d orbitals can distort a crystal far more than it really does."], "caution": "Some of these results are doubtful; see the notes after them.", "structure": {"cell": {"a": 5.058, "b": 8.674, "c": 8.996, "beta": 90.98}, "sites": [["Cr", "4e", 0, 0.3325, 0.25], ["Ta", "4e", 0, 0.6632, 0.25], ["Mo", "4a", 0, 0, 0], ["O", "8f", 0.1604, 0.4977, 0.6311], ["O", "8f", 0.1624, 0.1654, 0.632], ["O", "8f", 0.1651, 0.1682, 0.1299]], "relaxed_in": "r²SCAN+U (U = 1 eV on Cr and 2.7 eV on Mo)", "starting_structure": "a calculated one from the Alexandria database"}, "values": {"band_gap_eV": 1.23, "gap_type": "direct", "valence_top_at": "zone-boundary point k = (0, 1, 0)", "conduction_bottom_at": "zone-boundary point k = (0, 1, 0)", "least_direct_gap_eV": 1.23, "band_gap_with_spin_orbit_eV": null, "sizes_of_the_largest_moments_within_atomic_spheres_μB": {"Cr": 2.46, "Mo": 1.16}}, "ground_state": {"method": "r²SCAN+U", "program": "dft", "energy_above_hull_meV_per_atom": 68, "band_gap_eV": 0.9, "band_gap_with_spin_orbit_eV": 0.9, "magnetic_order": "ferromagnetic"}, "notes_on_the_results": {"notes": ["Both edges belong to the majority spin.", "HSE06 can hold up moments and open a false gap in a compound of a 4d or 5d metal that is really a metal, as many ruthenates and molybdates are.", "HSE06 with spin–orbit coupling isn't set up here for magnets. The change that the coupling makes in r²SCAN+U would leave a gap of 1.23 eV, but what it does to this partly filled shell there needn't hold in HSE06.", "The remaining notes are on the crystal's structure and ground state.", "The crystal's relaxation began in space group P-31c with 18 atoms in the primitive cell, and didn't keep that symmetry.", "The gap depends on the magnetic order: on the k-points of the final runs in r²SCAN+U, an order with opposed spins at +2.0 meV per Cr or Mo atom has a gap about 0.4 eV wider than the given order's."]}, "run_times": {"this_property": ["HSE06 single point with band energies, 2 runs (18 atoms, 32 k-points, bands at 6 k-points, spin-polarised): 49 to 60 s each on 16 vCPUs (AMD EPYC).", "PBEsol+U single point, 2 runs (18 atoms, 18 k-points, spin-polarised): 9 to 10 s each on 4 vCPUs (AMD EPYC).", "PBEsol+U search for the lowest filling of the orbitals (18 atoms, 18 k-points, spin-polarised, light settings): 83 s on 4 vCPUs (AMD EPYC).", "Together these used 36 vCPU-minutes."]}}